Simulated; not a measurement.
{"formula": "Ti6CN5", "space_group": "C2/m", "property": "orbital make-up of the electronic states", "method": {"name": "r²SCAN, with Löwdin's projections of the states", "program": "our DFT code", "known_error": "In our tests on 61 crystals, our DFT code and VASP agreed within 0.05 eV on a centre and 1 point on a share nine times in ten, but another choice of orbitals often changes a share by 10 to 60% of itself, and typically moves a centre by 0.1 eV, or by 0.3 for an early metal's d and 0.7 for a metal's p."}, "notes": ["Our DFT code projects the states on free atoms' orbitals, made orthogonal by Löwdin's method, and our own script averages over energy, so counts and shares are approximate.", "A shell's centre is the mean energy of the middle 80% of its filled states, over all its element's atoms, and its marks are the means around their 10% and 90% points. Its count includes its share of the bonds, so a formally empty shell has one too.", "What a shell has below the lowest energy that is counted, as in the 2s bands of N, O and F, is left out, so its count can be short.", "Energies are from the Fermi level, and states are counted down to −12 eV. A shell may have gaps between its marks, so its centre is a mean and needn't be a level. Weight in a distant band can pull a mark far out, and the centre too.", "Densities of states are of both spins, and are converged to about 5%, except beside narrow peaks and in dips. Those at the Fermi level are averaged over about 0.1 eV, so beside a steep edge they take in its tail.", "The rest of the states lies in shells that aren't named, such as most elements' outer s, or in no orbital, as between the atoms. Most metals' empty p shells aren't projected on, so their neighbours' counts and shares take in part of that weight."], "values": {"filled_shells": {"Ti 3d": {"electrons_per_atom": 2.5, "centre_eV": -4.06, "lower_mark_eV": -6.8, "upper_mark_eV": -0.5}, "C 2p": {"electrons_per_atom": 3.4, "centre_eV": -4.18, "lower_mark_eV": -6.3, "upper_mark_eV": -2.9}, "N 2p": {"electrons_per_atom": 4.2, "centre_eV": -5.34, "lower_mark_eV": -6.9, "upper_mark_eV": -3.4}}, "states_at_the_fermi_level_per_eV_per_atom": 0.34, "mean_states_per_eV_per_atom_in_ranges_from_the_fermi_level": {"−1.5 to 0 eV": 0.24, "−0.3 to 0 eV": 0.34, "0 to 0.3 eV": 0.34, "0 to 1.5 eV": 0.58}, "shares_at_the_fermi_level_percent": {"Ti 3d": 85, "N 2p": 12, "C 2p": 2, "the rest": 2}, "states_at_the_fermi_level_per_eV_per_atom_of_its_element": {"Ti 3d": 0.58, "C 2p": 0.068, "N 2p": 0.096}}, "structure": {"cell": {"a": 5.203, "b": 9.013, "c": 5.206, "beta": 109.52}, "sites": [["Ti", "4i", 0.2461, 0, 0.7578], ["Ti", "8j", 0.2459, 0.1641, 0.2498], ["C", "2a", 0, 0, 0], ["N", "2d", 0, 0.5, 0.5], ["N", "4g", 0, 0.3331, 0], ["N", "4h", 0, 0.1661, 0.5]], "relaxed_in": "r²SCAN", "starting_structure": "a calculated one from the Alexandria database"}, "ground_state": {"method": "r²SCAN", "program": "our DFT code", "energy_above_hull_meV_per_atom": 0, "magnetic_order": "none"}, "notes_on_the_results": {"notes": ["Within 1.5 eV of the Fermi level the density of states, per eV and atom and averaged over about 0.1 eV, is highest (0.90) at the upper end of that range. Within 1.5 eV of the Fermi level it is lowest (0.11) at the lower end of that range."]}, "run_times": {"this_property": ["Our DFT code, r²SCAN single point with density of states (12 atoms, 448 k-points, 3,150-point k-mesh for the density of states): 37 s on 16 vCPUs (AMD EPYC)."]}}